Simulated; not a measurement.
{"material": "amorphous Be₀.₇Mg₀.₃O₁ on GaN", "family": "amorphous insulators on GaN and silicon carbide", "design": {"channel": "GaN", "host": "Be", "guest": "Mg", "share": 0.3, "nitrogen": 0}, "what": "one periodic stack of amorphous Be₀.₇Mg₀.₃O₁ and GaN(0001), with two interfaces", "formula": "Be54Ga120Mg23H18N120O86", "method": "Quenched from the melt with the learned potential PET-MAD, and partly relaxed in r²SCAN with the channel's inner planes held. The barriers use this stack's line-up, HSE06 edges for the channel, and dielectric-dependent PBE0 edges for the vibrating glass. The channel is two mirrored halves, whose backs are capped with hydrogen and face each other across a gap.", "check_against_measurements": {"summary": "Barriers for holes were compared with 18 photoemission values from three groups, mostly of simple oxides on GaN. A change of insulator within one group's values was 0.63 eV off, against 1.03 eV for predicting no change, but among the metal oxides alone it was hardly better than predicting no change. Barriers for electrons failed the same check (1.6 eV off, no better than no change), and oxynitrides, the interface's own dipole and the other properties are unchecked.", "properties": {"barrier for holes": {"bar": "missed, with an error in a change of 0.63 eV, where 0.5 was allowed and predicting no change gives 1.03", "least_change_taken_as_resolved": "0.65 eV"}}, "failed": {"barrier for electrons": "an error in a change of 1.63 eV, against a bar of 0.50 and 1.60 for predicting no change"}}, "known_limit": "Against 12 measured cases on GaN and SiC, ten of this method's conduction edges were within about 0.8 eV, as often high as low. MgO's was about 3 eV too low, and that of an oxide of Al and Ti 1.5 eV too high. So a change in the barrier for electrons between insulators was no better than predicting none.", "caveats": ["By our own rule, a cell is partly crystallised if its cations' strongest Bragg peak is over half a perfect crystal's. Glassy ones have 0.15 to 0.4 of it, and some lie between.", "The hybrid's gaps of these glasses can miss those of real films by about 2 eV either way. Silica's is 9.9 eV against a measured 8.9 (Afanas'ev and Stesmans, 2000), and MgO's barriers on GaN are 2.3 eV for holes and 0.1 for electrons, against a measured 1.2 and 2.8 (Supardan and colleagues, 2019)."], "quench_ps": 14.4, "partly_crystallised": false, "strongest_bragg_peak_of_the_cations": 0.149, "barriers_ev": {"electrons": 2.596, "holes": 1.614}, "r2scan_gap_at_one_k_point_ev": 1.982, "largest_force_left_ev_angstrom": 0.044, "structure_from_learned_potential": {"lattice_angstrom": [[9.567, 5.524, 0.0], [-9.567, 5.524, 0.0], [0.0, 0.0, 45.143]], "sites_fractional": [["Ga", 0.0002, 0.4986, 0.6204], ["Ga", 0.1741, 0.8393, 0.6205], ["Ga", 0.0003, 0.0008, 0.6229], ["Ga", 0.1678, 0.3368, 0.6211], ["Ga", 0.3364, 0.6649, 0.6192], ["Ga", 0.3363, 0.169, 0.6224], ["Ga", 0.5007, 0.5, 0.6216], ["Ga", 0.6735, 0.8395, 0.6215], ["Ga", 0.5025, 0.0059, 0.6224], ["Ga", 0.6643, 0.3309, 0.6219], ["Ga", 0.8422, 0.6636, 0.6228], ["Ga", 0.8412, 0.1709, 0.6201], ["N", 0.1687, 0.6679, 0.607], ["N", 0.34, 0.0077, 0.6066], ["N", 0.1685, 0.1679, 0.6088], ["N", 0.336, 0.4992, 0.6061], ["N", 0.5033, 0.8377, 0.6084], ["N", 0.5002, 0.3346, 0.6071], ["N", 0.6715, 0.668, 0.6094], ["N", 0.8375, 0.0018, 0.6063], ["N", 0.6707, 0.1674, 0.6077], ["N", 0.8315, 0.4952, 0.6072], ["N", 0.0041, 0.8362, 0.6079], ["N", 0.005, 0.3367, 0.6056], ["Ga", 0.1666, 0.6667, 0.5638], ["Ga", 0.3346, 0.0015, 0.5638], ["Ga", 0.1669, 0.1665, 0.5647], ["Ga", 0.3336, 0.4993, 0.5634], ["Ga", 0.5009, 0.8347, 0.5643], ["Ga", 0.4998, 0.3332, 0.5641], ["Ga", 0.6674, 0.6666, 0.5649], ["Ga", 0.8343, 0.0003, 0.5637], ["Ga", 0.6671, 0.1668, 0.5642], ["Ga", 0.8327, 0.4992, 0.564], ["Ga", 0.0003, 0.834, 0.5644], ["Ga", 0.0008, 0.3338, 0.5633], ["N", 0.0, 0.5, 0.5498], ["N", 0.1667, 0.8333, 0.5498], ["N", 0.0, 0.0, 0.5498], ["N", 0.1667, 0.3333, 0.5498], ["N", 0.3333, 0.6667, 0.5498], ["N", 0.3333, 0.1667, 0.5498], ["N", 0.5, 0.5, 0.5498], ["N", 0.6667, 0.8333, 0.5498], ["N", 0.5, 0.0, 0.5498], ["N", 0.6667, 0.3333, 0.5498], ["N", 0.8333, 0.6667, 0.5498], ["N", 0.8333, 0.1667, 0.5498], ["Ga", 0.0, 0.5, 0.5065], ["Ga", 0.1667, 0.8333, 0.5065], ["Ga", 0.0, 0.0, 0.5065], ["Ga", 0.1667, 0.3333, 0.5065], ["Ga", 0.3333, 0.6667, 0.5065], ["Ga", 0.3333, 0.1667, 0.5065], ["Ga", 0.5, 0.5, 0.5065], ["Ga", 0.6667, 0.8333, 0.5065], ["Ga", 0.5, 0.0, 0.5065], ["Ga", 0.6667, 0.3333, 0.5065], ["Ga", 0.8333, 0.6667, 0.5065], ["Ga", 0.8333, 0.1667, 0.5065], ["N", 0.1667, 0.6667, 0.4923], ["N", 0.3333, 1.0, 0.4923], ["N", 0.1667, 0.1667, 0.4923], ["N", 0.3333, 0.5, 0.4923], ["N", 0.5, 0.8333, 0.4923], ["N", 0.5, 0.3333, 0.4923], ["N", 0.6667, 0.6667, 0.4923], ["N", 0.8333, 1.0, 0.4923], ["N", 0.6667, 0.1667, 0.4923], ["N", 0.8333, 0.5, 0.4923], ["N", 0.0, 0.8333, 0.4923], ["N", 1.0, 0.3333, 0.4923], ["Ga", 0.1667, 0.6667, 0.4489], ["Ga", 0.3333, 1.0, 0.4489], ["Ga", 0.1667, 0.1667, 0.4489], ["Ga", 0.3333, 0.5, 0.4489], ["Ga", 0.5, 0.8333, 0.4489], ["Ga", 0.5, 0.3333, 0.4489], ["Ga", 0.6667, 0.6667, 0.4489], ["Ga", 0.8333, 1.0, 0.4489], ["Ga", 0.6667, 0.1667, 0.4489], ["Ga", 0.8333, 0.5, 0.4489], ["Ga", 0.0, 0.8333, 0.4489], ["Ga", 1.0, 0.3333, 0.4489], ["N", 0.0, 0.5, 0.4348], ["N", 0.1667, 0.8333, 0.4348], ["N", 0.0, 0.0, 0.4348], ["N", 0.1667, 0.3333, 0.4348], ["N", 0.3333, 0.6667, 0.4348], ["N", 0.3333, 0.1667, 0.4348], ["N", 0.5, 0.5, 0.4348], ["N", 0.6667, 0.8333, 0.4348], ["N", 0.5, 0.0, 0.4348], ["N", 0.6667, 0.3333, 0.4348], ["N", 0.8333, 0.6667, 0.4348], ["N", 0.8333, 0.1667, 0.4348], ["Ga", 0.0, 0.5, 0.3914], ["Ga", 0.1667, 0.8333, 0.3914], ["Ga", 0.0, 0.0, 0.3914], ["Ga", 0.1667, 0.3333, 0.3914], ["Ga", 0.3333, 0.6667, 0.3914], ["Ga", 0.3333, 0.1667, 0.3914], ["Ga", 0.5, 0.5, 0.3914], ["Ga", 0.6667, 0.8333, 0.3914], ["Ga", 0.5, 0.0, 0.3914], ["Ga", 0.6667, 0.3333, 0.3914], ["Ga", 0.8333, 0.6667, 0.3914], ["Ga", 0.8333, 0.1667, 0.3914], ["N", 0.1667, 0.6667, 0.3772], ["N", 0.3333, 1.0, 0.3772], ["N", 0.1667, 0.1667, 0.3772], ["N", 0.3333, 0.5, 0.3772], ["N", 0.5, 0.8333, 0.3772], ["N", 0.5, 0.3333, 0.3772], ["N", 0.6667, 0.6667, 0.3772], ["N", 0.8333, 1.0, 0.3772], ["N", 0.6667, 0.1667, 0.3772], ["N", 0.8333, 0.5, 0.3772], ["N", 0.0, 0.8333, 0.3772], ["N", 1.0, 0.3333, 0.3772], ["H", 0.3333, 1.0, 0.3546], ["H", 0.1667, 0.1667, 0.3546], ["H", 0.3333, 0.5, 0.3546], ["H", 0.5, 0.8333, 0.3546], ["H", 0.6667, 0.6667, 0.3546], ["H", 0.6667, 0.1667, 0.3546], ["H", 0.8333, 0.5, 0.3546], ["H", 0.0, 0.8333, 0.3546], ["H", 1.0, 0.3333, 0.3546], ["Ga", 0.993, 0.494, 0.9968], ["Ga", 0.1727, 0.8348, 0.0005], ["Ga", 0.9998, 0.9946, 0.9954], ["Ga", 0.1683, 0.3388, 0.0031], ["Ga", 0.3345, 0.667, 0.001], ["Ga", 0.3333, 0.1622, 0.9982], ["Ga", 0.4949, 0.4991, 0.0016], ["Ga", 0.6659, 0.8347, 0.0011], ["Ga", 0.501, 0.9964, 0.0036], ["Ga", 0.6653, 0.3296, 0.0014], ["Ga", 0.8329, 0.6635, 0.0002], ["Ga", 0.8389, 0.1659, 0.0007], ["N", 0.1613, 0.6601, 0.0124], ["N", 0.3341, 0.9999, 0.0157], ["N", 0.1657, 0.1648, 0.0119], ["N", 0.3326, 0.5027, 0.0166], ["N", 0.4988, 0.8289, 0.0163], ["N", 0.4975, 0.3308, 0.0135], ["N", 0.6677, 0.6669, 0.0141], ["N", 0.8376, 0.9991, 0.0133], ["N", 0.6705, 0.1644, 0.0145], ["N", 0.8335, 0.4977, 0.0144], ["N", 0.0023, 0.8319, 0.0128], ["N", 0.9976, 0.3351, 0.0148], ["Ga", 0.1653, 0.665, 0.0568], ["Ga", 0.333, 0.0002, 0.0582], ["Ga", 0.1663, 0.1652, 0.0564], ["Ga", 0.3336, 0.5009, 0.0588], ["Ga", 0.4998, 0.8322, 0.0587], ["Ga", 0.4992, 0.3325, 0.0573], ["Ga", 0.6671, 0.6668, 0.0575], ["Ga", 0.8348, 0.0, 0.0571], ["Ga", 0.6678, 0.1667, 0.0579], ["Ga", 0.8343, 0.5001, 0.0574], ["Ga", 0.0003, 0.8338, 0.0567], ["Ga", 0.9993, 0.3344, 0.0578], ["N", 0.0, 0.5, 0.0717], ["N", 0.1667, 0.8333, 0.0717], ["N", 0.0, 0.0, 0.0717], ["N", 0.1667, 0.3333, 0.0717], ["N", 0.3333, 0.6667, 0.0717], ["N", 0.3333, 0.1667, 0.0717], ["N", 0.5, 0.5, 0.0717], ["N", 0.6667, 0.8333, 0.0717], ["N", 0.5, 0.0, 0.0717], ["N", 0.6667, 0.3333, 0.0717], ["N", 0.8333, 0.6667, 0.0717], ["N", 0.8333, 0.1667, 0.0717], ["Ga", 0.0, 0.5, 0.1151], ["Ga", 0.1667, 0.8333, 0.1151], ["Ga", 0.0, 0.0, 0.1151], ["Ga", 0.1667, 0.3333, 0.1151], ["Ga", 0.3333, 0.6667, 0.1151], ["Ga", 0.3333, 0.1667, 0.1151], ["Ga", 0.5, 0.5, 0.1151], ["Ga", 0.6667, 0.8333, 0.1151], ["Ga", 0.5, 0.0, 0.1151], ["Ga", 0.6667, 0.3333, 0.1151], ["Ga", 0.8333, 0.6667, 0.1151], ["Ga", 0.8333, 0.1667, 0.1151], ["N", 0.1667, 0.6667, 0.1292], ["N", 0.3333, 1.0, 0.1292], ["N", 0.1667, 0.1667, 0.1292], ["N", 0.3333, 0.5, 0.1292], ["N", 0.5, 0.8333, 0.1292], ["N", 0.5, 0.3333, 0.1292], ["N", 0.6667, 0.6667, 0.1292], ["N", 0.8333, 1.0, 0.1292], ["N", 0.6667, 0.1667, 0.1292], ["N", 0.8333, 0.5, 0.1292], ["N", 0.0, 0.8333, 0.1292], ["N", 1.0, 0.3333, 0.1292], ["Ga", 0.1667, 0.6667, 0.1726], ["Ga", 0.3333, 1.0, 0.1726], ["Ga", 0.1667, 0.1667, 0.1726], ["Ga", 0.3333, 0.5, 0.1726], ["Ga", 0.5, 0.8333, 0.1726], ["Ga", 0.5, 0.3333, 0.1726], ["Ga", 0.6667, 0.6667, 0.1726], ["Ga", 0.8333, 1.0, 0.1726], ["Ga", 0.6667, 0.1667, 0.1726], ["Ga", 0.8333, 0.5, 0.1726], ["Ga", 0.0, 0.8333, 0.1726], ["Ga", 1.0, 0.3333, 0.1726], ["N", 0.0, 0.5, 0.1868], ["N", 0.1667, 0.8333, 0.1868], ["N", 0.0, 0.0, 0.1868], ["N", 0.1667, 0.3333, 0.1868], ["N", 0.3333, 0.6667, 0.1868], ["N", 0.3333, 0.1667, 0.1868], ["N", 0.5, 0.5, 0.1868], ["N", 0.6667, 0.8333, 0.1868], ["N", 0.5, 0.0, 0.1868], ["N", 0.6667, 0.3333, 0.1868], ["N", 0.8333, 0.6667, 0.1868], ["N", 0.8333, 0.1667, 0.1868], ["Ga", 0.0, 0.5, 0.2301], ["Ga", 0.1667, 0.8333, 0.2301], ["Ga", 0.0, 0.0, 0.2301], ["Ga", 0.1667, 0.3333, 0.2301], ["Ga", 0.3333, 0.6667, 0.2301], ["Ga", 0.3333, 0.1667, 0.2301], ["Ga", 0.5, 0.5, 0.2301], ["Ga", 0.6667, 0.8333, 0.2301], ["Ga", 0.5, 0.0, 0.2301], ["Ga", 0.6667, 0.3333, 0.2301], ["Ga", 0.8333, 0.6667, 0.2301], ["Ga", 0.8333, 0.1667, 0.2301], ["N", 0.1667, 0.6667, 0.2443], ["N", 0.3333, 1.0, 0.2443], ["N", 0.1667, 0.1667, 0.2443], ["N", 0.3333, 0.5, 0.2443], ["N", 0.5, 0.8333, 0.2443], ["N", 0.5, 0.3333, 0.2443], ["N", 0.6667, 0.6667, 0.2443], ["N", 0.8333, 1.0, 0.2443], ["N", 0.6667, 0.1667, 0.2443], ["N", 0.8333, 0.5, 0.2443], ["N", 0.0, 0.8333, 0.2443], ["N", 1.0, 0.3333, 0.2443], ["H", 0.3333, 1.0, 0.2669], ["H", 0.1667, 0.1667, 0.2669], ["H", 0.3333, 0.5, 0.2669], ["H", 0.5, 0.8333, 0.2669], ["H", 0.6667, 0.6667, 0.2669], ["H", 0.6667, 0.1667, 0.2669], ["H", 0.8333, 0.5, 0.2669], ["H", 0.0, 0.8333, 0.2669], ["H", 1.0, 0.3333, 0.2669], ["O", 0.8727, 0.2638, 0.8036], ["Be", 0.9171, 0.701, 0.8601], ["O", 0.8978, 0.8261, 0.7197], ["Mg", 0.8902, 0.5571, 0.7612], ["Be", 0.6677, 0.9163, 0.8205], ["Be", 0.8173, 0.8123, 0.9024], ["O", 0.9902, 0.9664, 0.9552], ["O", 0.4827, 0.3429, 0.8519], ["Be", 0.3273, 0.5141, 0.95], ["Mg", 0.1919, 0.6742, 0.6754], ["O", 0.8885, 0.3753, 0.752], ["O", 0.932, 0.5381, 0.8018], ["O", 0.3898, 0.5649, 0.821], ["O", 0.4092, 0.0431, 0.9155], ["Be", 0.3739, 0.9962, 0.9505], ["O", 0.879, 0.1863, 0.6599], ["O", 0.4832, 0.4026, 0.7774], ["Be", 0.1895, 0.8267, 0.7808], ["O", 0.3468, 0.1238, 0.9589], ["Mg", 0.0789, 0.3144, 0.8016], ["O", 0.6665, 0.6924, 0.9043], ["O", 0.3426, 0.9043, 0.7635], ["Be", 0.7338, 0.6946, 0.837], ["Be", 0.4895, 0.3213, 0.6736], ["Be", 0.3457, 0.6353, 0.7289], ["O", 0.3682, 0.2601, 0.909], ["Be", 0.7429, 0.7146, 0.7352], ["O", 0.3016, 0.9797, 0.7103], ["Be", 0.6797, 0.4952, 0.7171], ["O", 0.6837, 0.0509, 0.8361], ["O", 0.3817, 0.7842, 0.7134], ["Be", 0.2613, 0.3111, 0.917], ["Mg", 0.2161, 0.7433, 0.8752], ["Mg", 0.8556, 0.9589, 0.856], ["Mg", 0.5693, 0.2594, 0.9225], ["O", 0.7184, 0.4652, 0.9139], ["Be", 0.9189, 0.5733, 0.6844], ["O", 0.9849, 0.0108, 0.6641], ["Mg", 0.3362, 0.4101, 0.7467], ["O", 0.5431, 0.8898, 0.9153], ["O", 0.9083, 0.7412, 0.8969], ["Mg", 0.4101, 0.4013, 0.8175], ["O", 0.6484, 0.7929, 0.8466], ["Be", 0.6244, 0.546, 0.7796], ["O", 0.2084, 0.8412, 0.9593], ["Be", 0.2843, 0.4959, 0.8865], ["O", 0.145, 0.9999, 0.9113], ["O", 0.6137, 0.2951, 0.6615], ["O", 0.7011, 0.313, 0.8645], ["Mg", 0.5176, 0.7681, 0.8801], ["O", 0.1372, 0.6719, 0.9172], ["Mg", 0.7413, 0.0263, 0.9282], ["O", 0.695, 0.8715, 0.6624], ["Be", 0.0619, 0.5894, 0.8214], ["O", 0.312, 0.4686, 0.9169], ["O", 0.2177, 0.1444, 0.8626], ["Be", 0.366, 0.2619, 0.874], ["O", 0.4272, 0.633, 0.7584], ["Mg", 0.8041, 0.7795, 0.6806], ["Mg", 0.2638, 0.0793, 0.8235], ["Be", 0.8279, 0.2395, 0.7699], ["O", 0.1805, 0.5673, 0.7432], ["Mg", 0.3809, 0.1769, 0.7247], ["O", 0.0774, 0.737, 0.7556], ["O", 0.8791, 0.1942, 0.9586], ["O", 0.4301, 0.8913, 0.8678], ["O", 0.9685, 0.0313, 0.7586], ["Be", 0.5419, 0.688, 0.8187], ["Be", 0.2611, 0.5247, 0.8418], ["O", 0.8066, 0.4743, 0.7085], ["O", 0.121, 0.3209, 0.7589], ["Be", 0.8074, 0.9926, 0.7705], ["O", 0.5123, 0.3706, 0.7084], ["O", 0.227, 0.8557, 0.6591], ["O", 0.2106, 0.1949, 0.7253], ["O", 0.5041, 0.0183, 0.6654], ["Be", 0.4683, 0.9597, 0.8979], ["Be", 0.8369, 0.3478, 0.7165], ["O", 0.0625, 0.671, 0.7034], ["O", 0.4591, 0.4576, 0.662], ["O", 0.6886, 0.3304, 0.961], ["Be", 0.1144, 0.6531, 0.7337], ["O", 0.0389, 0.6712, 0.8495], ["Be", 0.3336, 0.9942, 0.6752], ["Be", 0.5073, 0.8444, 0.9491], ["Be", 0.0436, 0.2686, 0.9478], ["Be", 0.5035, 0.5123, 0.6975], ["Mg", 0.6126, 0.1821, 0.8319], ["O", 0.3397, 0.6802, 0.9578], ["O", 0.647, 0.6359, 0.8071], ["Mg", 0.2842, 0.6242, 0.7881], ["O", 0.7311, 0.2112, 0.9169], ["O", 0.1374, 0.4957, 0.8202], ["O", 0.8712, 0.9723, 0.9024], ["Be", 0.0548, 0.4018, 0.739], ["O", 0.8112, 0.6387, 0.9595], ["O", 0.0074, 0.4921, 0.6611], ["O", 0.2087, 0.9174, 0.8569], ["Be", 0.2304, 0.7231, 0.9447], ["Be", 0.4276, 0.0496, 0.7776], ["Mg", 0.1609, 0.1787, 0.6819], ["O", 0.3471, 0.6469, 0.6603], ["O", 0.2132, 0.3753, 0.8638], ["Be", 0.0934, 0.1748, 0.7476], ["Be", 0.6461, 0.4138, 0.8571], ["O", 0.1698, 0.3536, 0.6632], ["Mg", 0.6421, 0.6619, 0.9462], ["O", 0.6542, 0.6301, 0.7058], ["Be", 0.3019, 0.1054, 0.9233], ["O", 0.1703, 0.3876, 0.9639], ["O", 0.762, 0.0948, 0.7569], ["Be", 0.8536, 0.0399, 0.6736], ["O", 0.0911, 0.2138, 0.9203], ["Be", 0.7945, 0.3289, 0.8914], ["Mg", 0.0376, 0.8126, 0.9328], ["Be", 0.8288, 0.3874, 0.8047], ["Be", 0.7666, 0.1064, 0.7224], ["Be", 0.0255, 0.0413, 0.9229], ["Mg", 0.0831, 0.8475, 0.7188], ["O", 0.7058, 0.1899, 0.7067], ["O", 0.3124, 0.6269, 0.8711], ["O", 0.9432, 0.4688, 0.9529], ["O", 0.2114, 0.2417, 0.8131], ["Be", 0.6249, 0.174, 0.6785], ["O", 0.8704, 0.6615, 0.6625], ["Be", 0.8377, 0.1316, 0.8235], ["Be", 0.552, 0.3041, 0.7786], ["O", 0.4315, 0.0648, 0.8121], ["Be", 0.7427, 0.5981, 0.895], ["O", 0.986, 0.3479, 0.7077], ["O", 0.3628, 0.5169, 0.7076], ["O", 0.5372, 0.8184, 0.8], ["Be", 0.1776, 0.0031, 0.8777], ["O", 0.1287, 0.9093, 0.8013], ["Mg", 0.5074, 0.8355, 0.6788], ["O", 0.2227, 0.7513, 0.8096], ["Be", 0.0183, 0.5182, 0.9202], ["O", 0.7257, 0.5782, 0.7532], ["O", 0.6455, 0.8395, 0.9604], ["O", 0.739, 0.5775, 0.859], ["O", 0.4811, 0.178, 0.7589], ["O", 0.4664, 0.5197, 0.9626], ["Be", 0.8093, 0.293, 0.9464], ["O", 0.9745, 0.1641, 0.847], ["O", 0.7141, 0.8297, 0.7545], ["Mg", 0.9543, 0.9094, 0.7978], ["Be", 0.1527, 0.2255, 0.8455], ["Be", 0.1329, 0.8158, 0.83], ["O", 0.3356, 0.1619, 0.6655], ["O", 0.6709, 0.3308, 0.8004], ["Be", 0.3189, 0.4923, 0.6734], ["Mg", 0.0234, 0.2823, 0.8827], ["O", 0.4883, 0.9676, 0.9638], ["Be", 0.3544, 0.894, 0.7295], ["O", 0.8971, 0.8163, 0.8394], ["Be", 0.0009, 0.3429, 0.6741], ["Mg", 0.4178, 0.8892, 0.8248], ["O", 0.8234, 0.9862, 0.8059], ["Be", 0.5625, 0.7663, 0.7682], ["Be", 0.7794, 0.491, 0.946], ["O", 0.9605, 0.407, 0.896], ["Be", 0.8763, 0.947, 0.7302], ["O", 0.8323, 0.0259, 0.708]]}, "structure_after_r2scan": {"lattice_angstrom": [[9.567, 5.524, 0.0], [-9.567, 5.524, 0.0], [0.0, 0.0, 45.143]], "sites_fractional": [["Ga", 0.9997, 0.4991, 0.6205], ["Ga", 0.1738, 0.8394, 0.6205], ["Ga", 0.9994, 0.0011, 0.6228], ["Ga", 0.1675, 0.3373, 0.6212], ["Ga", 0.3355, 0.6652, 0.6193], ["Ga", 0.3354, 0.1688, 0.6224], ["Ga", 0.5, 0.4999, 0.6216], ["Ga", 0.6724, 0.8397, 0.6215], ["Ga", 0.502, 0.006, 0.6225], ["Ga", 0.6637, 0.3314, 0.6219], ["Ga", 0.8415, 0.6643, 0.6228], ["Ga", 0.8409, 0.1714, 0.6201], ["N", 0.1683, 0.6681, 0.6069], ["N", 0.3398, 0.008, 0.6066], ["N", 0.168, 0.1684, 0.6088], ["N", 0.3357, 0.4997, 0.6062], ["N", 0.5024, 0.8378, 0.6083], ["N", 0.4996, 0.3345, 0.607], ["N", 0.6708, 0.6683, 0.6094], ["N", 0.8369, 0.0023, 0.6063], ["N", 0.6703, 0.1679, 0.6078], ["N", 0.8312, 0.496, 0.6072], ["N", 0.0039, 0.8367, 0.608], ["N", 0.0049, 0.3373, 0.6057], ["Ga", 0.1665, 0.6667, 0.5639], ["Ga", 0.3347, 0.0017, 0.5639], ["Ga", 0.1668, 0.1667, 0.5648], ["Ga", 0.3335, 0.4993, 0.5635], ["Ga", 0.5008, 0.8348, 0.5644], ["Ga", 0.4997, 0.3332, 0.5642], ["Ga", 0.6674, 0.6667, 0.565], ["Ga", 0.8342, 0.0004, 0.5638], ["Ga", 0.667, 0.1669, 0.5644], ["Ga", 0.8326, 0.4992, 0.5642], ["Ga", 0.0003, 0.8341, 0.5646], ["Ga", 0.0009, 0.334, 0.5634], ["N", 0.0, 0.5, 0.5498], ["N", 0.1667, 0.8333, 0.5498], ["N", 0.0, 0.0, 0.5498], ["N", 0.1667, 0.3333, 0.5498], ["N", 0.3333, 0.6667, 0.5498], ["N", 0.3333, 0.1667, 0.5498], ["N", 0.5, 0.5, 0.5498], ["N", 0.6667, 0.8333, 0.5498], ["N", 0.5, 0.0, 0.5498], ["N", 0.6667, 0.3333, 0.5498], ["N", 0.8333, 0.6667, 0.5498], ["N", 0.8333, 0.1667, 0.5498], ["Ga", 0.0, 0.5, 0.5065], ["Ga", 0.1667, 0.8333, 0.5065], ["Ga", 0.0, 0.0, 0.5065], ["Ga", 0.1667, 0.3333, 0.5065], ["Ga", 0.3333, 0.6667, 0.5065], ["Ga", 0.3333, 0.1667, 0.5065], ["Ga", 0.5, 0.5, 0.5065], ["Ga", 0.6667, 0.8333, 0.5065], ["Ga", 0.5, 0.0, 0.5065], ["Ga", 0.6667, 0.3333, 0.5065], ["Ga", 0.8333, 0.6667, 0.5065], ["Ga", 0.8333, 0.1667, 0.5065], ["N", 0.1667, 0.6667, 0.4923], ["N", 0.3333, 1.0, 0.4923], ["N", 0.1667, 0.1667, 0.4923], ["N", 0.3333, 0.5, 0.4923], ["N", 0.5, 0.8333, 0.4923], ["N", 0.5, 0.3333, 0.4923], ["N", 0.6667, 0.6667, 0.4923], ["N", 0.8333, 1.0, 0.4923], ["N", 0.6667, 0.1667, 0.4923], ["N", 0.8333, 0.5, 0.4923], ["N", 0.0, 0.8333, 0.4923], ["N", 1.0, 0.3333, 0.4923], ["Ga", 0.1667, 0.6667, 0.4489], ["Ga", 0.3333, 1.0, 0.4489], ["Ga", 0.1667, 0.1667, 0.4489], ["Ga", 0.3333, 0.5, 0.4489], ["Ga", 0.5, 0.8333, 0.4489], ["Ga", 0.5, 0.3333, 0.4489], ["Ga", 0.6667, 0.6667, 0.4489], ["Ga", 0.8333, 1.0, 0.4489], ["Ga", 0.6667, 0.1667, 0.4489], ["Ga", 0.8333, 0.5, 0.4489], ["Ga", 0.0, 0.8333, 0.4489], ["Ga", 1.0, 0.3333, 0.4489], ["N", 0.0, 0.5, 0.4348], ["N", 0.1667, 0.8333, 0.4348], ["N", 0.0, 0.0, 0.4348], ["N", 0.1667, 0.3333, 0.4348], ["N", 0.3333, 0.6667, 0.4348], ["N", 0.3333, 0.1667, 0.4348], ["N", 0.5, 0.5, 0.4348], ["N", 0.6667, 0.8333, 0.4348], ["N", 0.5, 0.0, 0.4348], ["N", 0.6667, 0.3333, 0.4348], ["N", 0.8333, 0.6667, 0.4348], ["N", 0.8333, 0.1667, 0.4348], ["Ga", 0.0, 0.5, 0.3914], ["Ga", 0.1667, 0.8333, 0.3914], ["Ga", 0.0, 0.0, 0.3914], ["Ga", 0.1667, 0.3333, 0.3914], ["Ga", 0.3333, 0.6667, 0.3914], ["Ga", 0.3333, 0.1667, 0.3914], ["Ga", 0.5, 0.5, 0.3914], ["Ga", 0.6667, 0.8333, 0.3914], ["Ga", 0.5, 0.0, 0.3914], ["Ga", 0.6667, 0.3333, 0.3914], ["Ga", 0.8333, 0.6667, 0.3914], ["Ga", 0.8333, 0.1667, 0.3914], ["N", 0.1667, 0.6667, 0.3772], ["N", 0.3333, 1.0, 0.3772], ["N", 0.1667, 0.1667, 0.3772], ["N", 0.3333, 0.5, 0.3772], ["N", 0.5, 0.8333, 0.3772], ["N", 0.5, 0.3333, 0.3772], ["N", 0.6667, 0.6667, 0.3772], ["N", 0.8333, 1.0, 0.3772], ["N", 0.6667, 0.1667, 0.3772], ["N", 0.8333, 0.5, 0.3772], ["N", 0.0, 0.8333, 0.3772], ["N", 1.0, 0.3333, 0.3772], ["H", 0.3333, 1.0, 0.3546], ["H", 0.1667, 0.1667, 0.3546], ["H", 0.3333, 0.5, 0.3546], ["H", 0.5, 0.8333, 0.3546], ["H", 0.6667, 0.6667, 0.3546], ["H", 0.6667, 0.1667, 0.3546], ["H", 0.8333, 0.5, 0.3546], ["H", 0.0, 0.8333, 0.3546], ["H", 1.0, 0.3333, 0.3546], ["Ga", 0.9907, 0.4937, 0.9968], ["Ga", 0.1703, 0.8347, 0.0005], ["Ga", 0.9971, 0.9938, 0.9954], ["Ga", 0.166, 0.338, 0.0029], ["Ga", 0.3321, 0.6666, 0.0007], ["Ga", 0.3311, 0.162, 0.9982], ["Ga", 0.4919, 0.4985, 0.0013], ["Ga", 0.6637, 0.8352, 0.0007], ["Ga", 0.4988, 0.9962, 0.0033], ["Ga", 0.6631, 0.3295, 0.0013], ["Ga", 0.8301, 0.662, 0.9999], ["Ga", 0.8368, 0.166, 0.0006], ["N", 0.1598, 0.6604, 0.0124], ["N", 0.3325, 0.9998, 0.0157], ["N", 0.1636, 0.1643, 0.012], ["N", 0.3302, 0.5025, 0.0166], ["N", 0.4966, 0.8287, 0.0161], ["N", 0.4957, 0.3309, 0.0135], ["N", 0.6653, 0.6669, 0.0139], ["N", 0.8353, 0.999, 0.0133], ["N", 0.6683, 0.1641, 0.0145], ["N", 0.8314, 0.4971, 0.0145], ["N", 0.9997, 0.8308, 0.0127], ["N", 0.9958, 0.335, 0.0148], ["Ga", 0.165, 0.6649, 0.0567], ["Ga", 0.3329, 0.0003, 0.0581], ["Ga", 0.166, 0.1652, 0.0563], ["Ga", 0.3333, 0.5009, 0.0587], ["Ga", 0.4995, 0.8321, 0.0584], ["Ga", 0.4989, 0.3326, 0.0571], ["Ga", 0.6668, 0.6669, 0.0572], ["Ga", 0.8344, 1.0, 0.0569], ["Ga", 0.6675, 0.1665, 0.0578], ["Ga", 0.8341, 0.5001, 0.0574], ["Ga", 0.9999, 0.8335, 0.0566], ["Ga", 0.9991, 0.3344, 0.0577], ["N", 0.0, 0.5, 0.0717], ["N", 0.1667, 0.8333, 0.0717], ["N", 0.0, 0.0, 0.0717], ["N", 0.1667, 0.3333, 0.0717], ["N", 0.3333, 0.6667, 0.0717], ["N", 0.3333, 0.1667, 0.0717], ["N", 0.5, 0.5, 0.0717], ["N", 0.6667, 0.8333, 0.0717], ["N", 0.5, 0.0, 0.0717], ["N", 0.6667, 0.3333, 0.0717], ["N", 0.8333, 0.6667, 0.0717], ["N", 0.8333, 0.1667, 0.0717], ["Ga", 0.0, 0.5, 0.1151], ["Ga", 0.1667, 0.8333, 0.1151], ["Ga", 0.0, 0.0, 0.1151], ["Ga", 0.1667, 0.3333, 0.1151], ["Ga", 0.3333, 0.6667, 0.1151], ["Ga", 0.3333, 0.1667, 0.1151], ["Ga", 0.5, 0.5, 0.1151], ["Ga", 0.6667, 0.8333, 0.1151], ["Ga", 0.5, 0.0, 0.1151], ["Ga", 0.6667, 0.3333, 0.1151], ["Ga", 0.8333, 0.6667, 0.1151], ["Ga", 0.8333, 0.1667, 0.1151], ["N", 0.1667, 0.6667, 0.1292], ["N", 0.3333, 1.0, 0.1292], ["N", 0.1667, 0.1667, 0.1292], ["N", 0.3333, 0.5, 0.1292], ["N", 0.5, 0.8333, 0.1292], ["N", 0.5, 0.3333, 0.1292], ["N", 0.6667, 0.6667, 0.1292], ["N", 0.8333, 1.0, 0.1292], ["N", 0.6667, 0.1667, 0.1292], ["N", 0.8333, 0.5, 0.1292], ["N", 0.0, 0.8333, 0.1292], ["N", 1.0, 0.3333, 0.1292], ["Ga", 0.1667, 0.6667, 0.1726], ["Ga", 0.3333, 1.0, 0.1726], ["Ga", 0.1667, 0.1667, 0.1726], ["Ga", 0.3333, 0.5, 0.1726], ["Ga", 0.5, 0.8333, 0.1726], ["Ga", 0.5, 0.3333, 0.1726], ["Ga", 0.6667, 0.6667, 0.1726], ["Ga", 0.8333, 1.0, 0.1726], ["Ga", 0.6667, 0.1667, 0.1726], ["Ga", 0.8333, 0.5, 0.1726], ["Ga", 0.0, 0.8333, 0.1726], ["Ga", 1.0, 0.3333, 0.1726], ["N", 0.0, 0.5, 0.1868], ["N", 0.1667, 0.8333, 0.1868], ["N", 0.0, 0.0, 0.1868], ["N", 0.1667, 0.3333, 0.1868], ["N", 0.3333, 0.6667, 0.1868], ["N", 0.3333, 0.1667, 0.1868], ["N", 0.5, 0.5, 0.1868], ["N", 0.6667, 0.8333, 0.1868], ["N", 0.5, 0.0, 0.1868], ["N", 0.6667, 0.3333, 0.1868], ["N", 0.8333, 0.6667, 0.1868], ["N", 0.8333, 0.1667, 0.1868], ["Ga", 0.0, 0.5, 0.2301], ["Ga", 0.1667, 0.8333, 0.2301], ["Ga", 0.0, 0.0, 0.2301], ["Ga", 0.1667, 0.3333, 0.2301], ["Ga", 0.3333, 0.6667, 0.2301], ["Ga", 0.3333, 0.1667, 0.2301], ["Ga", 0.5, 0.5, 0.2301], ["Ga", 0.6667, 0.8333, 0.2301], ["Ga", 0.5, 0.0, 0.2301], ["Ga", 0.6667, 0.3333, 0.2301], ["Ga", 0.8333, 0.6667, 0.2301], ["Ga", 0.8333, 0.1667, 0.2301], ["N", 0.1667, 0.6667, 0.2443], ["N", 0.3333, 1.0, 0.2443], ["N", 0.1667, 0.1667, 0.2443], ["N", 0.3333, 0.5, 0.2443], ["N", 0.5, 0.8333, 0.2443], ["N", 0.5, 0.3333, 0.2443], ["N", 0.6667, 0.6667, 0.2443], ["N", 0.8333, 1.0, 0.2443], ["N", 0.6667, 0.1667, 0.2443], ["N", 0.8333, 0.5, 0.2443], ["N", 0.0, 0.8333, 0.2443], ["N", 1.0, 0.3333, 0.2443], ["H", 0.3333, 1.0, 0.2669], ["H", 0.1667, 0.1667, 0.2669], ["H", 0.3333, 0.5, 0.2669], ["H", 0.5, 0.8333, 0.2669], ["H", 0.6667, 0.6667, 0.2669], ["H", 0.6667, 0.1667, 0.2669], ["H", 0.8333, 0.5, 0.2669], ["H", 0.0, 0.8333, 0.2669], ["H", 1.0, 0.3333, 0.2669], ["O", 0.8602, 0.2599, 0.8039], ["Be", 0.9091, 0.6991, 0.8596], ["O", 0.8925, 0.8258, 0.7201], ["Mg", 0.8811, 0.5543, 0.7615], ["Be", 0.6578, 0.9123, 0.8207], ["Be", 0.8116, 0.8057, 0.9027], ["O", 0.9847, 0.9644, 0.9554], ["O", 0.471, 0.3408, 0.8512], ["Be", 0.3211, 0.5108, 0.9497], ["Mg", 0.191, 0.6749, 0.676], ["O", 0.8809, 0.3735, 0.7522], ["O", 0.9196, 0.5347, 0.8021], ["O", 0.3776, 0.5619, 0.8211], ["O", 0.4015, 0.0406, 0.9155], ["Be", 0.3678, 0.995, 0.9505], ["O", 0.8776, 0.1873, 0.6598], ["O", 0.4724, 0.3979, 0.7773], ["Be", 0.1802, 0.8235, 0.7809], ["O", 0.3435, 0.1246, 0.9588], ["Mg", 0.0666, 0.3105, 0.8016], ["O", 0.6636, 0.6819, 0.9051], ["O", 0.3332, 0.9015, 0.7633], ["Be", 0.7223, 0.6897, 0.8372], ["Be", 0.4876, 0.3216, 0.6736], ["Be", 0.3408, 0.6345, 0.729], ["O", 0.3597, 0.2587, 0.9087], ["Be", 0.7362, 0.7137, 0.7355], ["O", 0.2991, 0.9801, 0.7102], ["Be", 0.6748, 0.4945, 0.7173], ["O", 0.6727, 0.0452, 0.8367], ["O", 0.3784, 0.784, 0.7135], ["Be", 0.251, 0.3085, 0.9163], ["Mg", 0.2047, 0.7413, 0.875], ["Mg", 0.8441, 0.9552, 0.8565], ["Mg", 0.5625, 0.2521, 0.923], ["O", 0.7315, 0.459, 0.9129], ["Be", 0.9161, 0.5765, 0.6849], ["O", 0.983, 0.0119, 0.664], ["Mg", 0.3291, 0.4092, 0.7467], ["O", 0.5345, 0.8856, 0.9149], ["O", 0.9053, 0.7384, 0.8965], ["Mg", 0.3964, 0.3975, 0.8172], ["O", 0.6361, 0.7871, 0.8468], ["Be", 0.614, 0.5411, 0.7798], ["O", 0.2059, 0.8423, 0.9594], ["Be", 0.2716, 0.4932, 0.8864], ["O", 0.1384, 0.999, 0.9114], ["O", 0.6115, 0.2956, 0.6614], ["O", 0.689, 0.311, 0.8648], ["Mg", 0.5029, 0.7654, 0.8792], ["O", 0.1315, 0.6746, 0.9175], ["Mg", 0.7344, 0.0241, 0.9272], ["O", 0.693, 0.8715, 0.6623], ["Be", 0.0499, 0.5852, 0.8215], ["O", 0.3035, 0.4667, 0.9166], ["O", 0.2078, 0.1428, 0.8626], ["Be", 0.3562, 0.2608, 0.8737], ["O", 0.4204, 0.6303, 0.7585], ["Mg", 0.8006, 0.7798, 0.681], ["Mg", 0.2544, 0.0764, 0.8237], ["Be", 0.8178, 0.2375, 0.7701], ["O", 0.175, 0.5669, 0.7429], ["Mg", 0.3757, 0.1764, 0.725], ["O", 0.0679, 0.7329, 0.7558], ["O", 0.8748, 0.1941, 0.9586], ["O", 0.418, 0.8883, 0.8678], ["O", 0.9615, 0.0305, 0.759], ["Be", 0.5306, 0.6835, 0.8188], ["Be", 0.2479, 0.5207, 0.8417], ["O", 0.8032, 0.4761, 0.7085], ["O", 0.1135, 0.3198, 0.7589], ["Be", 0.7986, 0.9911, 0.7706], ["O", 0.5083, 0.3694, 0.7084], ["O", 0.2269, 0.8553, 0.6589], ["O", 0.2036, 0.1918, 0.7255], ["O", 0.5032, 0.0189, 0.6653], ["Be", 0.4589, 0.9564, 0.8978], ["Be", 0.8326, 0.3487, 0.7167], ["O", 0.0602, 0.6739, 0.7033], ["O", 0.4581, 0.4573, 0.6619], ["O", 0.6844, 0.3274, 0.961], ["Be", 0.1075, 0.652, 0.7338], ["O", 0.0293, 0.6687, 0.8492], ["Be", 0.3316, 0.9938, 0.6753], ["Be", 0.5021, 0.8428, 0.9489], ["Be", 0.0379, 0.2667, 0.9476], ["Be", 0.4994, 0.5111, 0.6975], ["Mg", 0.6033, 0.1776, 0.8326], ["O", 0.3345, 0.6794, 0.9576], ["O", 0.6347, 0.6306, 0.8073], ["Mg", 0.2746, 0.6216, 0.7881], ["O", 0.7252, 0.2086, 0.9168], ["O", 0.1248, 0.4919, 0.8201], ["O", 0.8623, 0.9651, 0.9026], ["Be", 0.0486, 0.401, 0.7391], ["O", 0.8033, 0.6321, 0.9594], ["O", 0.0068, 0.4929, 0.661], ["O", 0.1977, 0.9154, 0.8568], ["Be", 0.2256, 0.7229, 0.945], ["Be", 0.419, 0.0465, 0.7777], ["Mg", 0.1594, 0.1783, 0.6819], ["O", 0.3457, 0.647, 0.6603], ["O", 0.1993, 0.3718, 0.864], ["Be", 0.0873, 0.1737, 0.7479], ["Be", 0.6349, 0.4104, 0.8556], ["O", 0.1696, 0.3537, 0.6631], ["Mg", 0.6376, 0.6608, 0.9466], ["O", 0.6497, 0.6295, 0.7057], ["Be", 0.2952, 0.1047, 0.9232], ["O", 0.166, 0.3841, 0.9637], ["O", 0.7537, 0.0933, 0.7568], ["Be", 0.8531, 0.042, 0.6737], ["O", 0.0809, 0.2108, 0.9199], ["Be", 0.7843, 0.3453, 0.893], ["Mg", 0.0371, 0.8109, 0.9318], ["Be", 0.8165, 0.384, 0.8053], ["Be", 0.7618, 0.1065, 0.7224], ["Be", 0.0175, 0.0383, 0.923], ["Mg", 0.079, 0.8484, 0.7196], ["O", 0.7027, 0.191, 0.7066], ["O", 0.2983, 0.6233, 0.8709], ["O", 0.9389, 0.4706, 0.9532], ["O", 0.1979, 0.2379, 0.8131], ["Be", 0.6221, 0.1744, 0.6783], ["O", 0.868, 0.663, 0.6626], ["Be", 0.8263, 0.1276, 0.8238], ["Be", 0.5416, 0.2996, 0.7792], ["O", 0.4226, 0.0622, 0.8121], ["Be", 0.7422, 0.5924, 0.895], ["O", 0.982, 0.3494, 0.7077], ["O", 0.3593, 0.5163, 0.7074], ["O", 0.5285, 0.8151, 0.7999], ["Be", 0.1676, 0.0019, 0.8776], ["O", 0.1192, 0.9068, 0.8012], ["Mg", 0.5069, 0.8361, 0.6793], ["O", 0.2138, 0.7492, 0.8096], ["Be", 0.0126, 0.5203, 0.9204], ["O", 0.7169, 0.5759, 0.7535], ["O", 0.6403, 0.8386, 0.9601], ["O", 0.7307, 0.5734, 0.8589], ["O", 0.4755, 0.1752, 0.7589], ["O", 0.461, 0.5186, 0.9625], ["Be", 0.8019, 0.2869, 0.9462], ["O", 0.9621, 0.1597, 0.8472], ["O", 0.7061, 0.8281, 0.7544], ["Mg", 0.9452, 0.908, 0.798], ["Be", 0.1403, 0.2221, 0.8457], ["Be", 0.1242, 0.8135, 0.8298], ["O", 0.3336, 0.1614, 0.6653], ["O", 0.659, 0.3285, 0.8014], ["Be", 0.3163, 0.4925, 0.6733], ["Mg", 0.0069, 0.2808, 0.8822], ["O", 0.484, 0.9672, 0.9634], ["Be", 0.3514, 0.8945, 0.7295], ["O", 0.8854, 0.8128, 0.8393], ["Be", 0.996, 0.3441, 0.6743], ["Mg", 0.4093, 0.8868, 0.8246], ["O", 0.8127, 0.9831, 0.8059], ["Be", 0.5552, 0.7637, 0.7683], ["Be", 0.7834, 0.4881, 0.9463], ["O", 0.9538, 0.4112, 0.8962], ["Be", 0.8716, 0.9472, 0.7305], ["O", 0.8291, 0.0268, 0.708]]}, "definitions": "The barrier for holes is the channel's valence edge less the insulator's, and that for electrons is the insulator's conduction edge less the channel's. By our own rule, the glass's valence edge passes over one filled level for every 20 anions, which in oxides usually puts it 0.2 to 0.7 eV under the highest, and with nitrogen can put it further. Its conduction edge passes over up to as many empty levels that are spread over fewer than ten atoms.", "run_times": ["r²SCAN and HSE06 on the channel's crystal (4 atoms): 11 s on 16 vCPUs (Intel Xeon).", "melt, quench and vibrations of the glass with PET-MAD, 6 runs (146 atoms): 2,640 to 3,391 s each on 4 vCPUs (AMD EPYC).", "r²SCAN relaxation of the glass in the DFT code, 6 runs (146 atoms): 229 to 534 s each on 16 vCPUs (AMD EPYC, Intel Xeon).", "levels of the glass in the DFT code, once with HSE06 and twice with dielectric-dependent PBE0, 6 runs (146 atoms): 226 to 505 s each on 16 vCPUs (AMD EPYC, Intel Xeon).", "melt and quench of the insulator on the channel with PET-MAD, 10 runs (331 atoms): 996 to 1,962 s each on 16 vCPUs (AMD EPYC, Intel Xeon).", "r²SCAN relaxation of the stack in the DFT code, 10 runs (421 atoms): 362 to 646 s each on 16 vCPUs (AMD EPYC, Intel Xeon)."]}